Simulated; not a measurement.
{"formula": "Cs2GeF6", "space_group": "Fm-3m", "property": "Seebeck coefficient against doping and temperature", "of": {"carriers": "electrons"}, "method": {"name": "Boltzmann equation at a constant relaxation time, on r²SCAN's bands with spin–orbit coupling", "program": "The DFT code and BoltzTraP2 26.3.1", "known_error": "In our only tests with gaps over 1 eV in r²SCAN, on three oxides and TiCoSb, whose gaps reach 2.2 eV, it fell short of all 14 measured coefficients, typically by a third."}, "notes": ["BoltzTraP2 interpolated the bands from 33 k-points that symmetry leaves distinct, and misses further points near the edges by about 1 meV.", "Each mass is that of one parabolic band with as many electrons and the same conductivity or Seebeck coefficient.", "While one sign of carrier conducts, the coefficient depends on how the relaxation time changes with energy, and not on its length. The second set of values has scattering in proportion to the density of states, which in doped crystals missed measurements by more, nearly always falling short, and sometimes had the wrong sign.", "The highest power factor is sought among the dopings of 10¹⁷ to 10²¹ per cm³ that give the coefficient the carriers' own sign, and leave the Fermi level within 0.5 eV of the gap.", "Doping only moves the Fermi level in the static crystal's bands, which is crude at 10²¹ per cm³. Phonon drag and polarons are left out, and whether the crystal can be so doped or so heated isn't calculated.", "The remaining notes are on the crystal's structure and ground state.", "The gap of a halide in r²SCAN is typically 25 to 35% too narrow, by our tests."], "caution": "Some of these results are doubtful; see the notes after them.", "values": {"net_doping_per_cm3": [1e+18, 1e+19, 1e+20, 1e+21], "seebeck_coefficient_microvolt_per_K": {"300 K": [-427, -235, -81, null], "600 K": [-518, -322, -142, null], "900 K": [-571, -374, -187, null]}, "seebeck_coefficient_with_scattering_by_density_of_states_microvolt_per_K": {"300 K": [-378, -190, -54, null], "600 K": [-468, -274, -103, null], "900 K": [-520, -324, -141, null]}, "conductivity_over_relaxation_time_1e18_per_ohm_m_s": {"300 K": [0.046, 0.46, 4.4, null], "600 K": [0.045, 0.45, 4.4, null], "900 K": [0.043, 0.43, 4.2, null]}, "fermi_level_above_the_conduction_band_bottom_eV": {"300 K": [-0.06, 0.0, 0.12, null], "600 K": [-0.18, -0.06, 0.11, null], "900 K": [-0.32, -0.14, 0.08, null]}, "conductivity_mass_in_electron_masses": {"300 K": [0.61, 0.61, 0.63, null], "600 K": [0.63, 0.63, 0.65, null], "900 K": [0.65, 0.65, 0.67, null]}, "seebeck_mass_in_electron_masses": {"300 K": [0.6, 0.6, 0.61, null], "600 K": [0.6, 0.6, 0.61, null], "900 K": [0.61, 0.61, 0.61, null]}, "highest_power_factor_over_relaxation_time_1e10_W_per_m_K2_s": {"300 K": 3.2, "600 K": 8.8, "900 K": 16}, "doping_at_that_power_factor_per_cm3": {"300 K": 4e+19, "600 K": 1e+20, "900 K": 2e+20}, "seebeck_coefficient_at_that_power_factor_microvolt_per_K": {"300 K": -131, "600 K": -135, "900 K": -138}, "gap_of_these_bands_eV": 7.36}, "structure": {"cell": {"a": 8.977}, "sites": [["Cs", "8c", 0.25, 0.25, 0.25], ["Ge", "4a", 0, 0, 0], ["F", "24e", 0.2013, 0, 0]], "relaxed_in": "r²SCAN", "starting_structure": "a measured one from the Crystallography Open Database"}, "ground_state": {"method": "r²SCAN", "program": "dft", "energy_above_hull_meV_per_atom": 0, "magnetic_order": "none"}, "notes_on_the_results": {"notes": ["The bands have a gap of 7.36 eV, against a gap of 7.37 eV without spin–orbit coupling.", "Within 0.3 eV of their bottom, the conduction bands have minima at Γ (one valley).", "A null Seebeck coefficient at one doping is where the Fermi level would lie over 0.5 eV beyond the gap, which wasn't calculated."]}, "run_times": {"this_property": ["r²SCAN+SOC single point with band energies, 2 runs (9 atoms, 4×4×4 k-mesh): 12 s (bands at 7 k-points) and 15 s (bands at 16 k-points) on 4 vCPUs (AMD EPYC).", "r²SCAN+SOC single point with band energies (9 atoms, 4×4×4 k-mesh, bands at 34 k-points): 7 s on 16 vCPUs (AMD EPYC).", "BoltzTraP2, band interpolation and Boltzmann transport (9 atoms, 14 bands, 33 irreducible k-points): 8 s on 4 vCPUs (AMD EPYC).", "BoltzTraP2, band interpolation and search for valleys (9 atoms, 14 bands, 33 irreducible k-points): 2 s on 4 vCPUs (AMD EPYC).", "Together these used 4.3 vCPU-minutes."]}}